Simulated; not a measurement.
{"material": "amorphous Si₅₄B₃₅Zr₁₁ oxynitride with 11% N", "family": "silicate glasses and oxynitrides", "design": {"base": "Si", "second": "B", "second_percent": 35, "third": "Zr", "third_percent": 11, "fourth": null, "fourth_percent": 0, "nitrogen": 11}, "nominal_atomic_percent": {"B": 12.82, "N": 6.97, "O": 56.4, "Si": 19.78, "Zr": 4.03}, "method": "The learned potential PET-MAD-S 1.6 cooled 6 melts of about 101 atoms (starting temperature 4000 to 4400 K) at 110 to 120 K/ps, with its pressure corrected to DFT's, to 45% of their starting temperature, and then to 300 K in a few ps. r²SCAN+rVV10 then relaxed each glass's atoms and volume at 0 K. Springs kept the hot anions from pairing. So fast a quench leaves more disorder than a real glass has, and the composition may really crystallise or unmix. VASP then calculated the cells in r²SCAN+rVV10 at one k-point, without spin. A cell counts as relaxed if no force is over 0.15 eV/Å. A learned potential proposes how the ions follow a strain or a field, and directions in which it slides are pinned. That can leave one cell's modulus a fifth too high. The moduli are Voigt's averages, an upper bound. Neighbours are counted within 1.32 times the cation's usual distance to its three nearest anions, and their means are over the cations. The mean bond length averages each kind of bond's median. The formation energy is from the elements' crystals and molecules, whose runs had their own cutoff and k-meshes, with no correction. The electrons' responses are plain r²SCAN's. The spectrum is of independent electrons on a finer mesh, with the empty bands raised by HSE06's shift. Tauc's line is fitted where α is 30,000 to 200,000 per cm, and no gap is given where it ends well below the cells' lowest transitions. The index is at 633 nm, from ε∞ in a finite field, with that spectrum's dispersion.", "check_against_measurements": {"summary": "Against measurements on dense films and bulk glasses of oxides and oxynitrides, this method's mean error, and its root-mean-square error in a change, were: density 1% low and 5% (45 cases); Young's modulus 18% low and 21% (29 cases); index 1% high and 3% (34 cases); dielectric constant κ 3% low and 37% (76 cases); Tauc gap 13% low and 23% (31 cases, and 1 with no value). Over amorphous materials of all sorts, they were 1% high and 2% for 50 bond lengths, and 1% high and 13% for 53 coordination numbers. No formation energy or thermal conductivity was compared.", "properties": {"density": {"bar": "met", "least_change_taken_as_resolved": "12%"}, "Young's modulus": {"bar": "missed, with an error in a change of 21% (23% among films), against a bar of 11% and 64% for predicting no change", "least_change_taken_as_resolved": "26%"}, "refractive index": {"bar": "missed, with an error in a change of 4.1% among films, against a bar of 3.5% and 19% for predicting no change", "least_change_taken_as_resolved": "7%"}, "dielectric constant κ": {"bar": "missed, with an error in a change of 37% (45% among films), against a bar of 15% and 90% for predicting no change", "least_change_taken_as_resolved": "57%"}, "Tauc gap": {"bar": "missed, with an error in a change of 23%, against a bar of 9% and 39% for predicting no change", "least_change_taken_as_resolved": "26%"}, "mean bond length": {"bar": "missed, with an error in a change of 2.7% among films, against a bar of 2% and 22% for predicting no change", "least_change_taken_as_resolved": "4%"}, "mean coordination number": {"bar": "missed, with an error in a change of 13% (15% among films), against a bar of 10% and 69% for predicting no change", "least_change_taken_as_resolved": "17%"}}}, "caution": "Some of these results are doubtful; see the notes after them.", "density_g_per_cm3": {"mean": 2.564, "standard_error": 0.034, "cells": 6}, "youngs_modulus_gpa": {"mean": 65.125, "standard_error": 3.996, "cells": 6}, "refractive_index": {"mean": 1.612, "standard_error": 0.007, "cells": 4}, "static_dielectric_constant": {"mean": 5.456, "standard_error": 0.115, "cells": 4}, "tauc_gap_ev": {"mean": 5.571, "standard_error": 0.217, "cells": 4}, "mean_coordination": {"mean": 3.784, "standard_error": 0.025, "cells": 6}, "mean_bond_length_angstrom": {"mean": 1.633, "standard_error": 0.006, "cells": 6}, "formation_energy_ev_per_atom": {"mean": -2.653, "standard_error": 0.011, "cells": 6}, "reuss_lower_bound_on_youngs_modulus_gpa": 56.21, "neighbours": {"B": {"N": {"number": 0.538, "median_distance_angstrom": 1.441}, "O": {"number": 2.372, "median_distance_angstrom": 1.367}}, "N": {"B": {"number": 1.0, "median_distance_angstrom": 1.441}, "Si": {"number": 1.524, "median_distance_angstrom": 1.727}, "Zr": {"number": 0.31, "median_distance_angstrom": 2.274}}, "O": {"B": {"number": 0.541, "median_distance_angstrom": 1.367}, "Si": {"number": 1.219, "median_distance_angstrom": 1.621}, "Zr": {"number": 0.348, "median_distance_angstrom": 2.034}}, "Si": {"N": {"number": 0.533, "median_distance_angstrom": 1.727}, "O": {"number": 3.475, "median_distance_angstrom": 1.621}}, "Zr": {"N": {"number": 0.542, "median_distance_angstrom": 2.274}, "O": {"number": 4.958, "median_distance_angstrom": 2.034}}}, "spectrum": {"note": "Near and below the gap it includes the defect states that so fast a quench leaves.", "photon_energy_ev": [4.6, 5.1, 5.6, 6.1, 6.6, 7.1, 7.6, 8.1, 8.6], "epsilon_2": [0.002, 0.028, 0.045, 0.158, 0.33, 0.629, 1.039, 1.214, 1.371]}, "notes_on_the_results": {"known_limit": "Over the 6 cells of amorphous Si₅₄B₃₅Zr₁₁ oxynitride with 11% N, 8 of the 78 B atoms have only two neighbours. The learned potential's fast quench often leaves such atoms, so boron's coordination here, and the properties that depend on it, needn't be a real glass's.", "remarks": ["HSE06's highest filled and lowest empty levels at Γ, which may be a defect's, lie 4.97, 5.40, 4.42, 2.95 eV apart in the cells. It puts the six levels on each side of the gap 1.11 eV further apart, on average, than r²SCAN does.", "Tauc's line is fitted to the cells' mean r²SCAN spectrum of independent electrons, raised by that much, where α is 30,000 to 200,000 cm⁻¹. α first reaches 10,000 cm⁻¹ at 5.85 eV and 100,000 cm⁻¹ at 7.00 eV.", "The cells' own indices are 1.624, 1.625, 1.598, 1.600, and those cells' mean density is 2.583 g/cm³."]}, "run_times": ["melt and quench on the learned potential PET-MAD-S 1.6 (with VASP's single points, to correct its pressure), 6 runs (101 atoms): 6,132 to 7,304 s each on 4 vCPUs (AMD EPYC).", "r²SCAN+rVV10 relaxation in VASP, 6 runs (101 atoms): 350 to 1,291 s each on 16 vCPUs (AMD EPYC, Intel Xeon).", "r²SCAN response to a field in VASP, 4 runs (101 atoms): 1,532 to 2,177 s each on 16 vCPUs (AMD EPYC).", "r²SCAN+rVV10 force constants in VASP, 4 runs (101 atoms): 395 to 684 s each on 16 vCPUs (AMD EPYC).", "r²SCAN+rVV10 elastic constants in VASP, 6 runs (101 atoms): 622 to 2,569 s each on 16 vCPUs (AMD EPYC, Intel Xeon).", "HSE06 levels in VASP, 4 runs (101 atoms): 143 to 188 s each on 16 vCPUs (AMD EPYC).", "r²SCAN optical spectrum in VASP, 4 runs (101 atoms): 435 to 969 s each on 16 vCPUs (AMD EPYC).", "r²SCAN response to a field in VASP (again, by damped steps, as the Born charges had missed their sum rule), 2 runs (101 atoms): 1,856 to 1,868 s each on 16 vCPUs (Intel Xeon)."]}